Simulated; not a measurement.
{"formula": "YCu3V4O12", "space_group": "C2/m", "property": "electric field gradients and quadrupole couplings", "method": {"name": "r²SCAN+U (U = 1 eV on V)", "program": "dft", "known_error": "In our tests on 74 crystals, none a known magnet or with a U, 83 quadrupole couplings lay typically 10% from the measured ones, but small ones can be far off, and in four salts with nearly degenerate d orbitals Fe's Mössbauer splittings were mostly 1.6 to 3 times too large."}, "notes": ["The gradients are for atoms at rest. Vzz is the tensor's principal value of largest size. A coupling is the size of eQVzz/h, for the isotope's tabulated quadrupole moment Q (Stone, IAEA, INDC(NDS)-0833, 2021). A site's number counts its element's sites in the structure's order.", "The gradients are those of the magnetic state, whose order, uneven filling of the orbitals or slight distortion can give a site a gradient or an asymmetry that the structure's symmetry forbids. Where it makes a site's atoms differ, the largest is given. An NQR line leaves out the hyperfine field of that order, which would split it.", "The remaining notes are on the crystal's structure and ground state.", "The crystal's structure is within 0.1 Å of space group Im-3.", "r²SCAN binds monovalent Cu in oxides too weakly against divalent Cu and the metal, by about 0.1 eV for each Cu atom in our test against measurement. So it makes Cu₂O unstable against CuO and Cu, though the real one is stable.", "r²SCAN+U can choose the wrong magnetic order, or give one to a crystal that really has none.", "With a U, an order of the d orbitals can distort a crystal far more than it really does."], "caution": "The crystal's structure or ground state is in some doubt; see the notes after the results.", "values": {"sites": {"Y": {"Vzz_1e21_V_per_m2": 1.08, "asymmetry": 0.35}, "Cu1": {"Vzz_1e21_V_per_m2": -4.63, "asymmetry": 0.26, "Vzz_axis": "at 87° to its shortest bond (to O)", "isotope": "63Cu", "quadrupole_coupling_size_MHz": 24.6, "highest_NQR_line_MHz": 12.4}, "Cu2": {"Vzz_1e21_V_per_m2": -4.87, "asymmetry": 0.34, "Vzz_axis": "at 89° to its shortest bond (to O)", "isotope": "63Cu", "quadrupole_coupling_size_MHz": 25.9, "highest_NQR_line_MHz": 13.2}, "Cu3": {"Vzz_1e21_V_per_m2": -5.49, "asymmetry": 0.29, "Vzz_axis": "along b", "isotope": "63Cu", "quadrupole_coupling_size_MHz": 29.2, "highest_NQR_line_MHz": 14.8}, "V1": {"Vzz_1e21_V_per_m2": 6.04, "asymmetry": 0.38, "isotope": "51V", "quadrupole_coupling_size_MHz": 7.6, "highest_NQR_line_MHz": 1.6}, "V2": {"Vzz_1e21_V_per_m2": 7.09, "asymmetry": 0.24, "isotope": "51V", "quadrupole_coupling_size_MHz": 8.91, "highest_NQR_line_MHz": 1.9}, "O1": {"Vzz_1e21_V_per_m2": -2.18, "asymmetry": 0.1, "isotope": "17O", "quadrupole_coupling_size_MHz": 1.35, "highest_NQR_line_MHz": 0.403}, "O2": {"Vzz_1e21_V_per_m2": -2.17, "asymmetry": 0.07, "isotope": "17O", "quadrupole_coupling_size_MHz": 1.34, "highest_NQR_line_MHz": 0.403}, "O3": {"Vzz_1e21_V_per_m2": -2.98, "asymmetry": 0.12, "isotope": "17O", "quadrupole_coupling_size_MHz": 1.84, "highest_NQR_line_MHz": 0.551}, "O4": {"Vzz_1e21_V_per_m2": -3.36, "asymmetry": 0.4, "isotope": "17O", "quadrupole_coupling_size_MHz": 2.08, "highest_NQR_line_MHz": 0.606}}}, "structure": {"cell": {"a": 10.331, "b": 7.304, "c": 7.287, "beta": 134.69}, "sites": [["Y", "2a", 0, 0, 0], ["Cu", "2b", 0, 0.5, 0], ["Cu", "2c", 0, 0, 0.5], ["Cu", "2d", 0, 0.5, 0.5], ["V", "4e", 0.25, 0.25, 0], ["V", "4f", 0.25, 0.25, 0.5], ["O", "4i", 0.298, 0, 0.4789], ["O", "4i", 0.2995, 0, 0.1247], ["O", "8j", 0.0021, 0.1777, 0.2999], ["O", "8j", 0.178, 0.2964, 0.1725]], "relaxed_in": "r²SCAN+U (U = 1 eV on V)", "starting_structure": "a calculated one from the Materials Cloud three-dimensional crystals database, as copied in the data set Massive Atomic Diversity"}, "ground_state": {"method": "r²SCAN+U", "program": "dft", "energy_above_hull_meV_per_atom": 41, "magnetic_order": "ferrimagnetic"}, "notes_on_the_results": {"notes": ["By Löwdin's projections, Cu1's d orbitals hold 9.41 electrons, and dxy + dx²−y² − (dxz + dyz)/2 − dz² is −0.47, with z along the axis of Vzz; Cu2's d orbitals hold 9.37 electrons, and dxy + dx²−y² − (dxz + dyz)/2 − dz² is −0.51, with z along the axis of Vzz; Cu3's d orbitals hold 9.37 electrons, and dxy + dx²−y² − (dxz + dyz)/2 − dz² is −0.51, with z along the axis of Vzz. These counts move charge from anions to cations, so they compare only between sites with like neighbours, and to about 0.03 electron. A positive imbalance makes Vzz more positive, but uneven p orbitals, which aren't counted, often outweigh it.", "At Y, V1, V2, O1, O2, O3 and O4, a coarser mesh of k-points may change the gradient by up to a quarter, or by 0.04 × 10²¹ V/m² where it is small.", "The remaining notes are on the crystal's structure and ground state.", "The crystal's relaxation began in space group Im-3 with 20 atoms in the primitive cell, and didn't keep that symmetry.", "The electrons with a U may settle in several states, and this is the lowest that a search found in this cell.", "The crystal comes out as a metal with its U, which suits insulators: a U favours moments, and an order of charges or orbitals that would open a gap can be missed."]}, "run_times": {"this_property": ["r²SCAN+U single point with electric field gradients, 2 runs (20 atoms, spin-polarised): 80 s (500 k-points) and 2.6 min (10×10×10 k-mesh) on 16 vCPUs (AMD EPYC).", "r²SCAN+U single point (20 atoms, 500 k-points, spin-polarised): 1.8 min on 16 vCPUs (AMD EPYC).", "Together these used 91 vCPU-minutes."]}}